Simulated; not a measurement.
{"formula": "LiYCl4", "space_group": "I4_1/a", "property": "band gap", "method": {"name": "HSE06, without phonons or spin–orbit coupling, but for the values that name the coupling", "program": "dft"}, "notes": ["HSE06's band edges were sought on its k-mesh, at points where the ground state's bands lie at or near their edges, and where its own levels pointed to a narrower gap. So a place that symmetry doesn't fix is usually taken from those bands, and is only rough.", "Coordinates of k are in the reciprocal axes of the conventional cell."], "values": {"band_gap_eV": 5.94, "gap_type": "indirect", "valence_top_at": "Γ", "conduction_bottom_at": "near k = (0, 0, 0.83)", "least_direct_gap_eV": 5.97, "least_direct_gap_at": "near k = (0.12, 0.13, 0.92)", "band_gap_with_spin_orbit_eV": 5.94}, "structure": {"origin_choice": 2, "cell": {"a": 6.427, "c": 13.097}, "sites": [["Li", "4a", 0, 0.25, 0.125], ["Y", "4b", 0, 0.25, 0.625], ["Cl", "16f", 0.1717, 0.034, 0.7958]], "relaxed_in": "r²SCAN", "starting_structure": "a calculated one from the Open Quantum Materials Database"}, "ground_state": {"method": "r²SCAN", "program": "dft", "energy_above_hull_meV_per_atom": 10, "band_gap_eV": 5.0, "magnetic_order": "none"}, "notes_on_the_results": {"notes": ["Spin–orbit coupling doesn't change the gap in r²SCAN on this structure, and so is taken not to change HSE06's.", "The remaining notes are on the crystal's structure and ground state.", "An estimate puts this formula's other structure higher. It rests on a stored DFT result in the DFT code's r²SCAN+rVV10, shifted by a fit to the scale of the DFT code's r²SCAN. Only the shift depends on a structure that a learned potential relaxed."], "on_the_method": {"known_error": "In our tests on ten ionic halides to which it gave 4 to 6 eV, HSE06 was 1.1 to 2.6 eV narrower than the measured band gap."}}, "run_times": {"this_property": ["HSE06 single point with band energies (12 atoms, 16 k-points, bands at 5 k-points): 7 s on 16 vCPUs (AMD EPYC).", "r²SCAN+SOC single point with band energies (12 atoms, 32 k-points, with a search for the band edges over many further k-points): 5 s on 16 vCPUs (AMD EPYC).", "Together these used 3.2 vCPU-minutes.", "Of these, the runs added for a study of the band edges with spin–orbit coupling (methods run: r²SCAN+SOC) used 80 vCPU-seconds.", "A calculation may also rest on runs that weren't added for it."]}}